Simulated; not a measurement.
{"formula": "Fe2GaAl", "space_group": "I4/mmm", "property": "optical response and colour of a metal", "method": {"name": "r²SCAN", "program": "dft", "known_error": "In our tests on 21 metals, its reflectance near 633 nm missed the measured one by 4 percentage points in the median, but by 19 to 28 in copper, TiN and AuAl₂, and in an earlier test by 38 in VN."}, "notes": ["The spectrum is that of independent particles, without local fields or spin–orbit coupling. The free electrons' damping isn't calculated, but taken as 0.1 eV. The transitions between bands are smeared by 0.1 eV, and their lifetimes, which would smooth peaks and dips, are left out.", "A reflectance is a flat surface's at normal incidence, and the colour is that of its mirror reflection in daylight. They and ε are means over polarisations. The film is free-standing and has that mean ε, and the sunlight is AM1.5G. The sphere is far smaller than the wavelength, and a value for a range is a mean over photon energy.", "These are the figures of the magnetic order that is given, and can change much with that order. The plasma energy and colour can be far off if the moments are false.", "The lowest plasmon is taken as the first energy at which ε₁ rises through zero with an ε₂ under 2, or under 5 if that zero is sharp. The strongest peak of energy loss can lie far higher. Over 8 eV ε₁ often grazes zero, so the plasmon can be many eV wide, and another zero could have counted. Its energy hasn't been tested against measurement.", "The remaining notes are on the crystal's structure and ground state.", "r²SCAN puts the magnetic metals Cr, Fe and Co too low in energy beside many of their compounds, so one that has been made can seem unstable, most of all where that element is among its competing phases.", "r²SCAN can give a metal moments that are too large, or that the real one lacks, and can choose the wrong order."], "structure": {"cell": {"a": 4.397, "c": 5.322}, "sites": [["Fe", "4d", 0, 0.5, 0.25], ["Ga", "2a", 0, 0, 0], ["Al", "2b", 0, 0, 0.5]], "relaxed_in": "r²SCAN", "starting_structure": "a calculated one from the Alexandria database"}, "values": {"unscreened_plasma_energy_of_free_electrons_eV": 4.52, "least_unscreened_plasma_energy_over_polarisations_eV": 3.61, "polarisation_of_plasmon_and_onset": "across c", "lowest_plasmon_eV": 17.84, "interband_onset_eV": null, "reflectance_percent": {"450 nm": 46, "550 nm": 44, "633 nm": 50, "650 nm": 51}, "permittivity_at_633_nm": {"ε1": 1.3, "ε2": 16}, "interband_ε2": {"0.5 eV": 37, "0.75 eV": 23, "1 eV": 25, "1.25 eV": 18, "1.5 eV": 18, "2 eV": 15, "3 eV": 13, "5 eV": 10}, "colour_CIELAB": {"L*": 73, "a*": 3, "b*": -1, "C*": 3}, "sunlight_absorbed_by_an_opaque_piece_percent": 47, "daylight_through_a_10_nm_film_percent": 30, "width_of_hyperbolic_range_eV": 0.0, "absorption_of_a_small_sphere_in_water_um2_per_um3": {"400 to 700 nm": 14, "700 to 1350 nm": 6.7}, "mean_interband_ε2_from_800_to_2500_nm": 23}, "ground_state": {"method": "r²SCAN", "program": "dft", "energy_above_hull_meV_per_atom": 80, "magnetic_order": "antiferromagnetic"}, "notes_on_the_results": {"notes": ["The free electrons' plasma energy is 4.52 eV (4.9 across c and 3.6 along c). The plasmon is given for light polarised across c, where the crystal conducts best. That polarisation's ε₁ first rises through zero at 1.39 eV, but with an ε₂ of 14 that is too damped to count as a plasmon. The lowest zero that is sharp, or has little loss, is the plasmon at 17.84 eV.", "Up to 8 eV, the mean ε₂ of the transitions between bands has a local peak of 11 at 6.0 eV. For light polarised across c, the ε₂ of the transitions between bands is already over 1 at 0.3 eV, the lowest energy that is looked at, so no onset is given. A clear window, in which it stays under 1 just above the plasmon, is looked for only where the plasmon lies under 5 eV.", "At 633 nm, by axis, ε is 5.3 + 15i across c and −6.7 + 17i along c. Depending on the polarisation, it reflects 44% across c and 60% along c, a contrast of 16 points.", "The absorption of a small sphere of it in water has no strong, clear peak between 0.5 and 5 eV, but rises to 47 μm² per μm³ by 5 eV. The sphere's plasmon needs ε₁ near −3.5 and a small ε₂.", "From 4.58 eV to 5.38 eV, ε₁ is negative for one polarisation and positive for another, and that is the widest of several such stretches. But to count as hyperbolic it has to be larger in size than ε₂ in both, and no such range is 0.05 eV wide. Within that stretch it comes nearest at 4.88 eV, where ε is −2.6 + 11i across c and 3.5 + 9.7i along c.", "The remaining notes are on the crystal's structure and ground state.", "The crystal's relaxation began in space group Fm-3m with 4 atoms in the primitive cell, and didn't keep that symmetry.", "Another structure of this formula, one built by analogy with a form of Co₂GaAl, in space group P4/mmm, lies 6 meV per atom below the crystal."]}, "run_times": {"this_property": ["r²SCAN single point with independent-particle optics (8 atoms, 864 k-points, 103 bands, k·p interpolation between the k-points, spin-polarised): 2.5 min on 4 vCPUs (AMD EPYC)."]}}